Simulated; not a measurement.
{"formula": "Mg2Ti3O8", "space_group": "P6_3mc", "property": "electronic permittivity and Born charges", "method": {"name": "HSE06 perturbation theory, with the ions held, on the structure from r²SCAN", "program": "dft", "known_error": "In our tests of HSE06 on 19 crystals without moments, the electronic permittivity was typically 2% from the measured one, and at worst 35% too low."}, "notes": ["The indices and the reflectance, at normal incidence, hold well below the gap and above the vibrations, and the polarisability is by Clausius and Mossotti's relation. A single permittivity is a mean over directions, and the single index and the reflectance follow from the mean electronic permittivity. The principal indices are listed lowest first, and the birefringence is their spread.", "Tensors have x along a and y in the plane of a and b, and a Born tensor is that of the atom at its site's listed position, with a row for each direction of the field. An element's sites are numbered in the structure's order.", "The remaining notes are on the crystal's structure and ground state.", "In a wide-gap oxide of Ti, V, Nb, Ta, Mo or W, the gap in r²SCAN is typically 0 to 15% below the measured edge of absorption, by our tests."], "caution": "Some of these results are doubtful; see the notes after them.", "structure": {"cell": {"a": 5.915, "c": 9.341}, "sites": [["Mg", "2b", "1/3", "2/3", 0], ["Mg", "2b", "1/3", "2/3", 0.3931], ["Ti", "6c", 0.1628, 0.8372, 0.6726], ["O", "2a", 0, 0, 0.0649], ["O", "2b", "1/3", "2/3", 0.7856], ["O", "6c", 0.1634, 0.8366, 0.2713], ["O", "6c", 0.4811, 0.5189, 0.5503]], "relaxed_in": "r²SCAN", "starting_structure": "a calculated one from the Materials Project"}, "values": {"electronic_permittivity": 4.19, "refractive_index": 2.05, "principal_refractive_indices": [1.782, 2.168, 2.168], "birefringence": 0.387, "reflectance_below_the_gap": 0.118, "electronic_polarisability_Å3_per_formula_unit": 17.4, "electronic_permittivity_tensor": [[4.7, 0, 0], [0, 4.7, 0], [0, 0, 3.17]], "born_charges_e": [{"site": "Mg1", "mean": 2.2, "tensor": [[2.12, 0, 0], [0, 2.12, 0], [0, 0, 2.36]]}, {"site": "Mg2", "mean": 2.37, "tensor": [[2.1, 0, 0], [0, 2.1, 0], [0, 0, 2.92]]}, {"site": "Ti", "mean": 4.92, "tensor": [[6.5, -0.81, -1.1], [-0.81, 5.57, 0.64], [-0.46, 0.26, 2.68]]}, {"site": "O1", "mean": -2.29, "tensor": [[-2.86, 0, 0], [0, -2.86, 0], [0, 0, -1.16]]}, {"site": "O2", "mean": -2.56, "tensor": [[-2.88, 0, 0], [0, -2.88, 0], [0, 0, -1.92]]}, {"site": "O3", "mean": -2.4, "tensor": [[-2.39, -0.77, -0.57], [-0.77, -3.28, 0.33], [-0.52, 0.3, -1.53]]}, {"site": "O4", "mean": -2.42, "tensor": [[-2.27, -0.74, 0.26], [-0.74, -3.12, -0.15], [0.32, -0.18, -1.89]]}]}, "ground_state": {"method": "r²SCAN", "program": "dft", "energy_above_hull_meV_per_atom": 48, "magnetic_order": "none"}, "notes_on_the_results": {"notes": ["The structure's stability wasn't tested in HSE06. In r²SCAN a vibration at Γ is imaginary, at 84i cm⁻¹.", "The remaining notes are on the crystal's structure and ground state.", "Learned potentials relaxed some other structures of this formula and put them higher, and DFT didn't calculate them, so one may still be lower."]}, "run_times": {"this_property": ["HSE06 single point (26 atoms, 18 k-points): 26 s on 16 vCPUs (AMD EPYC).", "HSE06 DFPT permittivity and Born charges with their ground state (26 atoms, 18 k-points): 4.3 min on 16 vCPUs (AMD EPYC).", "Together these used 77 vCPU-minutes."]}}